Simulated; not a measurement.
{"formula": "NH4Cl", "space_group": "P-43m", "property": "the elastic constants, and the bulk, shear and Young's moduli", "method": {"name": "small strains, starting from the crystal as relaxed in vdW-DF2", "program": "VASP 6.6.1", "run_in": "vdW-DF2", "as_run": ["VASP strained the relaxed crystal, in vdW-DF2."], "in_general": "The cell is strained slightly along each independent direction, its atoms are relaxed, and the elastic constants are read from the stresses, in the ground state's own method and magnetic order. The moduli are Hill's means for a dense polycrystal at 0 K. They say how a perfect crystal gives at first, and nothing of when it yields or breaks. Our DFT code, VASP or ABINIT gives the forces and stresses, and our own scripts fit the constants to them. Outside our DFT code they also relax the atoms, and they correct VASP's stress for its cutoff.", "caveats": ["The moduli of chains, molecules or separate atoms can depend strongly on how dispersion forces are treated. In our tests on seven such crystals, rVV10 multiplied r²SCAN's bulk modulus by 1.0 to 2.1, most in a noble gas and least in those with hydrogen bonds.", "At room temperature it is cubic, with its NH₄ ions in two orientations at random. This is the cubic form that it takes when cold, in which they all have the same."]}, "notes": ["VASP strained the relaxed crystal, in vdW-DF2.", "The moduli of chains, molecules or separate atoms can depend strongly on how dispersion forces are treated. In our tests on seven such crystals, rVV10 multiplied r²SCAN's bulk modulus by 1.0 to 2.1, most in a noble gas and least in those with hydrogen bonds."], "structure": {"cell": {"a": 3.913}, "sites": [["N", "1a", 0, 0, 0], ["H", "4e", 0.1529, 0.1529, 0.1529], ["Cl", "1b", 0.5, 0.5, 0.5]], "relaxed_in": "vdW-DF2", "starting_structure": "a calculated one from the Materials Project"}, "values": {"bulk_modulus_in_GPa": 24, "shear_modulus_in_GPa": 13, "Young's_modulus_in_GPa": 33}, "notes_on_the_results": {"notes": ["Elastic constants in GPa (atoms relaxed under strains of about 1%): C₁₁ = 45.0, C₁₂ = 14.2, C₄₄ = 11.4.", "A polycrystal, by Hill's mean: bulk modulus 24.5 GPa, shear modulus 12.9 GPa, Young's modulus 32.9 GPa, Poisson's ratio 0.28."]}, "run_times": {"this_calculation": ["The learned potential PET-OMat, finite-difference Hessian to precondition DFT's relaxation, 2 runs (6 atoms): 9 s each on 4 vCPUs (Intel Xeon).", "VASP, vdW-DF2 relaxation in a fixed cell for the elastic constants, 2 runs (6 atoms, 500 k-points, 3 steps): 48 to 54 s each on 16 vCPUs (AMD EPYC).", "Together these used 28 vCPU-minutes."]}}